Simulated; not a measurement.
{"formula": "Ni2AsTe2", "space_group": "P6_3/mmc", "property": "electric field gradients and quadrupole couplings", "method": {"name": "r²SCAN+rVV10", "program": "our DFT code", "known_error": "In our tests on 74 crystals, 83 quadrupole couplings of various elements lay typically 10% from the measured ones, and within 25% four times in five, though small ones can be far off."}, "notes": ["The gradients are for atoms at rest. Vzz is the tensor's principal value of largest size. A coupling is the size of eQVzz/h, for the isotope's tabulated quadrupole moment Q (Stone, IAEA, INDC(NDS)-0833, 2021).", "Spin–orbit coupling is left out, which can move the gradients at and beside Te. In our tests it moved some heavy elements' by next to nothing, and Bi's in Bi₂Se₃ by over half.", "The gradient at Ni is less sure than the known error says. In our repeats of gradients over 0.3 × 10²¹ V/m² that passed our other checks, our DFT code's and VASP's sizes differed by over a quarter at 17 of 48 sites of Ni and 12 of 44 of Ir, against 4% of all others."], "caution": "Some of these results are doubtful; see the notes after them.", "values": {"sites": {"Ni": {"Vzz_1e21_V_per_m2": -0.5, "asymmetry": 0.0, "isotope": "61Ni", "quadrupole_coupling_size_MHz": 1.96, "highest_NQR_line_MHz": 0.982}, "As": {"Vzz_1e21_V_per_m2": 11.9, "asymmetry": 0.0, "Vzz_axis": "along c", "isotope": "75As", "quadrupole_coupling_size_MHz": 89.7, "highest_NQR_line_MHz": 44.8}, "Te": {"Vzz_1e21_V_per_m2": -6.89, "asymmetry": 0.0}}}, "structure": {"cell": {"a": 3.729, "c": 16.527}, "sites": [["Ni", "4e", 0, 0, 0.1754], ["As", "2c", "1/3", "2/3", 0.25], ["Te", "4f", "1/3", "2/3", 0.5965]], "relaxed_in": "r²SCAN+rVV10", "starting_structure": "a calculated one, made by putting other elements into a structure from the Materials Project or the Crystallography Open Database and relaxing it with the learned potential PET-OMat"}, "ground_state": {"method": "r²SCAN+rVV10", "program": "our DFT code", "energy_above_hull_meV_per_atom": 10, "magnetic_order": "none"}, "notes_on_the_results": {"notes": ["By Löwdin's projections, As's p orbital along the axis of Vzz holds 1.10 electrons, and the two across it 1.25 each on average. These counts move charge from anions to cations, so they compare only between sites with like neighbours, and to about 0.03 electron. In our tests an imbalance of under 0.2 electron followed the gradient poorly.", "At Ni and Te, a coarser mesh of k-points may change the gradient by up to a quarter, or by 0.04 × 10²¹ V/m² where it is small."]}, "run_times": {"this_property": ["Our DFT code, r²SCAN+rVV10 single point with electric field gradients, 2 runs (10 atoms): 12 s (1,156 k-points) and 15 s (2,420 k-points) on 16 vCPUs (AMD EPYC).", "Our DFT code, r²SCAN+rVV10 single point (10 atoms, 507 k-points): 24 s on 4 vCPUs (AMD EPYC).", "Together these used 8.8 vCPU-minutes."]}}